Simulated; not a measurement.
{"material": "amorphous C₆₃B₃₂H₅ at 2.732 g/cm³", "nominal_atomic_percent": {"B": 32.0, "C": 63.0, "H": 5.0}, "how_its_cells_were_made": "Learned potentials (NEPs) cooled 6 melts of about 104 atoms (starting temperature 4000 K) at 8.7 to 140 K/ps, at the stated density. Of several coolings of each, the amorphous one of lowest energy was annealed by the learned potential PET-MAD. The amorphous ones were 6 from NEP89. VASP, in r²SCAN+rVV10 without spin, then relaxed each glass's atoms at 0 K. Springs hindered gas molecules from forming while it was hot. The density is an input. So fast a quench leaves far more dangling bonds than a real film has, and the composition may really crystallise or unmix.", "cell": "Number 4 of 6. One cell's values scatter about the glass's.", "atoms_in_the_cell": {"B": 33, "C": 65, "H": 5}, "structure": {"method": "A learned potential's quench, last relaxed in r²SCAN+rVV10 by our DFT code.", "cubic_cell_side_angstrom": 8.855, "positions_angstrom": {"B": [[4.47, 6.0, 6.26], [6.37, 3.82, 2.02], [0.87, 1.64, 4.33], [2.41, 6.48, 4.84], [5.31, 1.02, 2.98], [6.19, 7.63, 5.67], [1.39, 3.43, 6.39], [3.36, 5.02, 8.47], [3.49, 6.53, 2.16], [4.75, 2.41, 1.18], [2.16, 1.44, 2.18], [4.51, 8.3, 4.89], [6.05, 5.63, 7.84], [1.65, 8.07, 3.6], [8.31, 1.99, 5.62], [8.79, 4.03, 8.44], [1.7, 4.65, 2.16], [0.72, 1.77, 0.51], [8.63, 8.29, 5.61], [4.44, 7.25, 8.78], [6.25, 5.08, 5.32], [8.26, 5.9, 6.44], [4.32, 2.06, 7.2], [8.63, 6.8, 2.7], [6.67, 1.28, 5.16], [2.49, 7.92, 6.13], [1.78, 5.62, 0.46], [3.38, 2.6, 4.59], [7.61, 2.05, 7.35], [0.77, 7.7, 7.67], [4.51, 4.37, 4.33], [4.66, 8.74, 1.05], [8.14, 8.43, 0.8]], "C": [[4.14, 7.91, 2.24], [1.08, 7.41, 2.25], [5.54, 6.21, 0.33], [2.27, 7.75, 7.83], [2.42, 1.32, 4.73], [7.42, 7.44, 1.86], [5.67, 0.21, 5.94], [7.56, 8.57, 8.07], [0.03, 6.37, 7.73], [2.54, 4.35, 6.06], [4.03, 4.98, 1.91], [4.93, 4.95, 2.99], [1.44, 2.23, 7.33], [2.61, 0.43, 3.45], [0.68, 2.29, 2.92], [3.73, 7.04, 5.39], [2.01, 6.24, 2.03], [5.45, 3.78, 5.59], [3.39, 2.53, 2.01], [2.98, 3.93, 1.81], [8.76, 6.74, 5.23], [8.75, 8.79, 7.11], [7.77, 0.5, 3.42], [8.45, 5.89, 3.99], [1.19, 3.14, 8.72], [4.37, 8.71, 8.35], [4.18, 8.85, 3.41], [5.54, 3.73, 0.59], [1.76, 0.61, 0.72], [1.95, 5.04, 4.72], [0.14, 1.43, 7.06], [3.02, 4.08, 4.63], [8.01, 4.33, 6.37], [6.24, 5.38, 2.69], [0.58, 3.86, 2.86], [4.98, 2.78, 4.64], [7.1, 8.11, 3.14], [2.28, 4.07, 0.45], [0.04, 3.61, 5.46], [6.62, 6.2, 1.43], [6.67, 0.96, 8.02], [2.64, 0.65, 5.98], [6.61, 7.29, 4.2], [6.78, 1.21, 0.61], [7.02, 2.79, 3.05], [6.07, 4.02, 7.99], [0.84, 8.37, 1.14], [4.87, 3.61, 6.97], [8.09, 1.73, 2.58], [3.71, 4.77, 6.94], [7.47, 3.58, 7.54], [2.81, 0.26, 8.35], [2.95, 6.68, 8.56], [5.27, 0.75, 7.43], [2.75, 1.39, 7.27], [0.5, 4.58, 4.26], [8.08, 1.4, 1.13], [6.04, 6.23, 6.44], [6.89, 5.78, 4.0], [8.4, 0.66, 4.68], [1.25, 7.5, 5.01], [5.57, 1.08, 1.42], [0.36, 5.48, 8.68], [4.65, 5.0, 0.59], [6.0, 2.02, 3.89]], "H": [[7.43, 5.61, 0.97], [8.51, 4.11, 2.34], [7.51, 3.42, 3.77], [6.98, 7.67, 7.89], [3.82, 2.45, 3.04]]}}, "density": {"method": "It's an input.", "g_per_cm3": 2.73}, "pressure": {"method": "The static pressure at that density, in r²SCAN+rVV10 by our DFT code.", "known_error": "It was within 1.5 GPa of VASP's in 19 films. It depends on the quench, and isn't a prediction of a deposited film's stress.", "gpa": 5.9}, "thermal_conductivity": {"method": "Calculated by the harmonic theory of Allen and Feldman, in r²SCAN+rVV10 without spin, by our plane-wave PAW DFT code. That relaxed the cell's atoms again at its volume, to 0.003 eV/Å, and found its force constants by perturbation theory, at 500 eV and the k-point (¼, ¼, ¼). They were interpolated to 4×4×4 wavevectors. The long-ranged forces of the Born charges are left out in this cell, where the filled and empty levels at that k-point, which may be a defect's, lie within 0.5 eV, and the levels there are smeared by 0.05 eV. A mode's diffusivity sums its couplings to the others by the heat flux, and we gave that sum's delta function a Gaussian's standard deviation of 2.5 meV, which is four spacings of the lower half of the modes. The modes have Bose–Einstein statistics, and the structure is frozen at every temperature. Anharmonicity, the long free paths of sound waves, any electrons' heat and a film's interfaces are left out.", "known_error": "It failed its check, and can read far too low. For 17 films of silicon nitride, silicon and carbon at room temperature, it gave a median 0.7 of the measured value, and 0.4 to 1.0 for eight in ten. It told them apart no better than one constant does. Hydrogenated silicon came out at a third of the measured value, and a bulk diamond-like carbon at under a tenth. Three carbon films read 0.8 to 1.5 at room temperature, and 0.4 to 0.9 at 100 K.", "cautions": ["Some of these results are doubtful; see the notes after them."], "at_300_k_w_per_m_k": 1.95, "along_x_y_and_z_at_300_k_w_per_m_k": [1.83, 2.22, 1.79], "by_temperature_w_per_m_k": {"100 K": 0.457, "150 K": 0.873, "200 K": 1.29, "250 K": 1.65, "300 K": 1.95, "400 K": 2.38, "500 K": 2.66, "600 K": 2.84}, "notes_on_the_results": {"cautions": ["In this cell, halving or doubling the Gaussian changes the value at 100 K by 25%."]}}, "run_times": ["r²SCAN+rVV10 relaxation, perturbation theory and Allen–Feldman sums in our DFT code (103 atoms): 313 s on 16 vCPUs (AMD EPYC)."]}